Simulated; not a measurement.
{"formula": "In2TeO6", "space_group": "P321", "property": "piezoelectric response", "method": {"name": "r²SCAN, from the Berry phases and stresses of strained cells, the Born charges and the vibrations at Γ, at 0 K", "program": "dft", "known_error": "In our tests of r²SCAN on three crystals like wurtzite, d₃₃ was 2 to 20% from the measured one, and a soft crystal's coefficients, or those whose electrons' and atoms' parts largely cancel, can be much further off."}, "notes": ["The coefficients are the independent ones of one domain, in Voigt's notation, with x along a and y in the plane of a and b. e is for a held strain, and d for a free crystal.", "The values leave out spin–orbit coupling.", "The remaining notes are on the crystal's structure and ground state.", "The gap of an oxide of Zn, Cd, In or tetravalent Sn in r²SCAN is often half the real one."], "structure": {"cell": {"a": 8.923, "c": 4.845}, "sites": [["In", "3e", 0.3698, 0, 0], ["In", "3f", 0.7065, 0, 0.5], ["Te", "1a", 0, 0, 0], ["Te", "2d", "1/3", "2/3", 0.4913], ["O", "6g", 0.0864, 0.2059, 0.2194], ["O", "6g", 0.1285, 0.5887, 0.2677], ["O", "6g", 0.2206, 0.46, 0.7148]], "relaxed_in": "r²SCAN", "starting_structure": "a calculated one from the Materials Project"}, "values": {"largest_longitudinal_e_C_per_m2": 0.16, "largest_longitudinal_d_pC_per_N": 1.1, "largest_shear_d_pC_per_N": 2.5, "size_of_hydrostatic_d_pC_per_N": 0.0, "largest_longitudinal_g_mV_m_per_N": 11.0, "largest_thickness_coupling_k2_percent": 0.1, "largest_shear_thickness_coupling_k2_percent": 0.4, "largest_clamped_film_e31f_C_per_m2": 0.3, "largest_harvesting_figure_GPa": 0.9, "e_C_per_m2": {"e11": 0.16, "e14": -0.12}, "d_pC_per_N": {"d11": 1.1, "d14": -1.6}, "elastic_constants_GPa": {"C11": 268, "C12": 120, "C13": 128, "C33": 211, "C44": 74.1, "C14": 0.8}}, "ground_state": {"method": "r²SCAN", "program": "dft", "energy_above_hull_meV_per_atom": 0, "magnetic_order": "none"}, "notes_on_the_results": {"notes": ["The longitudinal e is largest in size along a, at +0.16 C/m². Of that, 0.00 comes from the electrons with the atoms held, and +0.16 from the atoms' shifts, to which the vibration at 213 cm⁻¹ (62% O, 23% In and 15% Te, by kinetic energy) gives +0.13.", "A plate's most nearly longitudinal thickness vibration has a coupling k² of up to 0.1%, with the plate's normal along a. Along it, the static permittivity with the cell held is 11.3, and the stiffness against stretching is 268 GPa. A shear thickness vibration's k² is up to 0.4%, with the normal along (x, y, z) = (0.00, −0.95, 0.30). Its motion is along (x, y, z) = (1.00, 0.00, 0.00), with an e of 0.18 C/m² in size and a stiffness at zero field of 73.3 GPa. The static permittivity along that normal is 11.3.", "In a film that its substrate holds in the plane, the transverse coefficient e₃₁,f, which is the charge on its faces for a stretch in the plane, is up to 0.30 C/m² in size, with the film's normal along a. With that normal, e₃₁,f is −0.30 C/m² for a stretch along (x, y, z) = (0.00, 0.88, 0.47), against −0.01 for one across that. Of the −0.30, −0.09 comes from the electrons with the atoms held, and −0.21 from the atoms' shifts, to which the vibration at 457 cm⁻¹ (91% O, by kinetic energy) gives −0.24. The harvesting figure e₃₁,f²/ε is up to 0.9 GPa, with the normal along a, where the film's relative permittivity is 11.3.", "In size, the largest longitudinal d is 1.1 pC/N, along a. The largest voltage coefficient g of a plate with electrodes on its faces, which is d over the free crystal's permittivity, both along its normal, is 11.0 mV m/N, along a. The largest shear coefficient of any cut is 2.5 pC/N in size, with the field along (x, y, z) = (0.00, −0.95, 0.31), and the shear in a plane that contains the field. The crystal isn't polar, so an equal pressure on all sides gives no polarisation.", "The remaining notes are on the crystal's structure and ground state.", "An estimate puts this formula's other structure higher. It rests on a stored DFT result in the DFT code's r²SCAN+rVV10, shifted by a fit to the scale of the DFT code's r²SCAN. Only the shift depends on a structure that a learned potential relaxed."]}, "run_times": {"this_property": ["r²SCAN DFPT Γ-point phonons, permittivity and Born charges with their ground state (27 atoms, 45 k-points, further k-points of its own for the field's response): 2.2 min on 16 vCPUs (AMD EPYC).", "r²SCAN single point with Berry-phase polarisation, 5 runs (27 atoms, 45 k-points): 1.7 to 3.8 min each on 4 vCPUs (Intel Xeon), summing to 15 min.", "Together these used 96 vCPU-minutes."]}}